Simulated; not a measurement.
{"formula": "C8H14O10S2", "space_group": "P2_1", "property": "band gap", "method": {"name": "HSE06, without phonons or spin–orbit coupling, but for the values that name the coupling", "program": "dft", "known_error": "In our tests on crystals of molecules or rare-gas atoms, HSE06's gap was 2 to 4.6 eV narrower than our G₀W₀'s and 3.8 narrower than one measured band gap, though 0.3 above one edge of absorption."}, "notes": ["HSE06's band edges were sought on its k-mesh, at points where the ground state's bands lie at or near their edges, and where its own levels pointed to a narrower gap. So a place that symmetry doesn't fix is usually taken from those bands, and is only rough.", "Coordinates of k are in the reciprocal axes of the conventional cell."], "structure": {"cell": {"a": 10.111, "b": 5.165, "c": 11.933, "beta": 93.94}, "sites": [["C", "2a", 0.1245, 0, 0.065], ["C", "2a", 0.1378, 0.4143, 0.3643], ["C", "2a", 0.1603, 0.7751, 0.1431], ["C", "2a", 0.2612, 0.6488, 0.7926], ["C", "2a", 0.2776, 0.5627, 0.9137], ["C", "2a", 0.3019, 0.7916, 0.9937], ["C", "2a", 0.3035, 0.7156, 0.1177], ["C", "2a", 0.315, 0.9647, 0.5642], ["H", "2a", 0.0779, 0.2957, 0.4166], ["H", "2a", 0.0934, 0.6144, 0.1189], ["H", "2a", 0.1549, 0.3126, 0.2867], ["H", "2a", 0.1857, 0.4628, 0.931], ["H", "2a", 0.2314, 0.4693, 0.4084], ["H", "2a", 0.1724, 0.7661, 0.7769], ["H", "2a", 0.2212, 0.8618, 0.5659], ["H", "2a", 0.2599, 0.4797, 0.738], ["H", "2a", 0.3065, 0.1631, 0.5935], ["H", "2a", 0.3315, 0.5131, 0.1307], ["H", "2a", 0.3512, 0.9608, 0.4803], ["H", "2a", 0.3934, 0.8898, 0.9757], ["H", "2a", 0.4172, 0.7985, 0.2517], ["H", "2a", 0.4565, 0.4289, 0.8886], ["O", "2a", 0.0455, 0.1705, 0.0785], ["O", "2a", 0.0386, 0.8552, 0.428], ["O", "2a", 0.0705, 0.1365, 0.7377], ["O", "2a", 0.148, 0.8514, 0.2569], ["O", "2a", 0.1973, 0.9858, 0.9767], ["O", "2a", 0.3827, 0.3859, 0.934], ["O", "2a", 0.3761, 0.8117, 0.7716], ["O", "2a", 0.3916, 0.8827, 0.1807], ["O", "2a", 0.4473, 0.4619, 0.3337], ["O", "2a", 0.4465, 0.5425, 0.6155], ["S", "2a", 0.048, 0.6957, 0.3306], ["S", "2a", 0.4348, 0.8064, 0.6527]], "relaxed_in": "r²SCAN+rVV10", "starting_structure": "a measured one from the Crystallography Open Database"}, "values": {"band_gap_eV": 6.26, "gap_type": "indirect", "valence_top_at": "zone-boundary point k = (0.5, 0, 0)", "conduction_bottom_at": "near k = (0.47, 0.43, −0.51)", "least_direct_gap_eV": 6.39, "least_direct_gap_at": "near k = (0.46, 0.37, −0.5)", "band_gap_with_spin_orbit_eV": 6.26}, "ground_state": {"method": "r²SCAN+rVV10", "program": "dft", "energy_above_hull_meV_per_atom": 223, "band_gap_eV": 4.94, "magnetic_order": "none"}, "notes_on_the_results": {"notes": ["Spin–orbit coupling doesn't change the gap in r²SCAN on this structure, and so is taken not to change HSE06's."]}, "run_times": {"this_property": ["HSE06 single point with band energies (68 atoms, 8 k-points, bands at 6 k-points): 80 s on 16 vCPUs (Intel Xeon).", "r²SCAN single point, 2 runs (68 atoms): 6 s (16 k-points) and 39 s (72 k-points) on 16 vCPUs.", "r²SCAN single point with band energies, 3 runs (68 atoms, 16 k-points): from 11 s (bands at 15 k-points) to 65 s (bands at 56 k-points) on 16 vCPUs, summing to 1.8 min.", "r²SCAN+SOC single point with band energies (68 atoms, 16 k-points, with a search for the band edges over many further k-points): 5.1 min on 16 vCPUs (Intel Xeon).", "Together these used 2.4 vCPU-hours.", "Of these, the runs added for a study of the band edges with spin–orbit coupling (methods run: r²SCAN, r²SCAN+SOC) used 2.0 vCPU-hours.", "A calculation may also rest on runs that weren't added for it."]}}